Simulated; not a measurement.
{"formula": "Y3ZnGa3", "space_group": "C2/m", "property": "orbital make-up of the electronic states", "method": {"name": "r²SCAN, with Löwdin's projections of the states", "program": "our DFT code", "known_error": "In our tests on 61 crystals, our DFT code and VASP agreed within 0.05 eV on a centre and 1 point on a share nine times in ten, but another choice of orbitals often changes a share by 10 to 60% of itself, and typically moves a centre by 0.1 eV, or by 0.3 for an early metal's d and 0.7 for a metal's p."}, "notes": ["Our DFT code projects the states on free atoms' orbitals, made orthogonal by Löwdin's method, and our own script averages over energy, so counts and shares are approximate.", "A shell's centre is the mean energy of the middle 80% of its filled states, over all its element's atoms, and its marks are the means around their 10% and 90% points. Its count includes its share of the bonds, so a formally empty shell has one too.", "In our tests against measurement (in arXiv:1505.05245 and arXiv:2007.11150), r²SCAN put the d states of Zn and Cd 1.6 to 3.2 eV too high.", "Energies are from the Fermi level, and states are counted down to −17 eV. A shell may have gaps between its marks, so its centre is a mean and needn't be a level. Weight in a distant band can pull a mark far out, and the centre too.", "Densities of states are of both spins, and are converged to about 5%, except beside narrow peaks and in dips. Those at the Fermi level are averaged over about 0.1 eV, so beside a steep edge they take in its tail.", "The rest of the states lies in shells that aren't named, such as most elements' outer s, or in no orbital, as between the atoms. Most metals' empty p shells aren't projected on, so their neighbours' counts and shares take in part of that weight.", "The d shell of Y is wide enough to take in part of the neighbours' states, so its weight in the filled states and at the Fermi level can be too high."], "caution": "The crystal's structure or ground state is in some doubt; see the notes after the results.", "structure": {"cell": {"a": 10.723, "b": 4.344, "c": 14.166, "beta": 110.52}, "sites": [["Y", "4i", 0.038, 0, 0.3812], ["Y", "4i", 0.1021, 0, 0.9213], ["Y", "4i", 0.2435, 0, 0.2228], ["Zn", "4i", 0.2531, 0, 0.6059], ["Ga", "4i", 0.3706, 0, 0.4554], ["Ga", "4i", 0.3894, 0, 0.9252], ["Ga", "4i", 0.463, 0, 0.7677]], "relaxed_in": "r²SCAN", "starting_structure": "a calculated one from the Alexandria database"}, "values": {"filled_shells": {"Y 4d": {"electrons_per_atom": 2.0, "centre_eV": -1.78, "lower_mark_eV": -6.0, "upper_mark_eV": -0.3}, "Zn 3d": {"electrons_per_atom": 9.9, "centre_eV": -7.44, "lower_mark_eV": -7.7, "upper_mark_eV": -7.2}, "Ga 4s": {"electrons_per_atom": 1.2, "centre_eV": -6.39, "lower_mark_eV": -8.4, "upper_mark_eV": -3.0}, "Ga 4p": {"electrons_per_atom": 2.6, "centre_eV": -2.04, "lower_mark_eV": -5.8, "upper_mark_eV": -0.6}}, "states_at_the_fermi_level_per_eV_per_atom": 0.42, "mean_states_per_eV_per_atom_in_ranges_from_the_fermi_level": {"−1.5 to 0 eV": 0.72, "−0.3 to 0 eV": 0.49, "0 to 0.3 eV": 0.44, "0 to 1.5 eV": 0.5}, "shares_at_the_fermi_level_percent": {"Y 4d": 69, "Ga 4p": 23, "Ga 4s": 1, "the rest": 6}, "states_at_the_fermi_level_per_eV_per_atom_of_its_element": {"Y 4d": 0.68, "Zn 3d": 0.013, "Ga 4s": 0.012, "Ga 4p": 0.23}}, "ground_state": {"method": "r²SCAN", "program": "our DFT code", "energy_above_hull_meV_per_atom": 18, "magnetic_order": "ferromagnetic"}, "notes_on_the_results": {"notes": ["Within 1.5 eV of the Fermi level the density of states, per eV and atom and averaged over about 0.1 eV, is highest (1.00) at −0.70 eV. It stays above half of that from −1.83 to −0.18 eV, which reaches beyond those 1.5 eV. Within 1.5 eV of the Fermi level it is lowest (0.40) at +1.40 eV.", "The remaining notes are on the crystal's structure and ground state.", "DFT often gives a metal weak moments that the real one lacks, so this one's may not be real."]}, "run_times": {"this_property": ["Our DFT code, r²SCAN single point with density of states (14 atoms, 9×9×9 k-mesh, 17×17×17 k-mesh for the density of states, spin-polarised): 7.5 min on 16 vCPUs (AMD EPYC)."]}}